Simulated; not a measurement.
{"formula": "SrBiO3", "space_group": "R-3", "property": "lattice thermal conductivity", "of": {"temperature_K": 300}, "method": {"name": "harmonic phonons by finite displacements in r²SCAN", "program": "Our DFT code for the forces and phonopy 4.13 for the interpolation, with our own scripts for the force constants and sums", "known_error": "In our tests of r²SCAN, 11 of 136 crystals with a measured structure had an imaginary mode, and in 7 crystals whose lowest mode was at 20i to 73i cm⁻¹, VASP's lay within 9 cm⁻¹ of it."}, "notes": ["Wavevectors q are in the reciprocal axes of the conventional cell.", "The vibrations are calculated without spin–orbit coupling, which can shift them with such heavy atoms."], "caution": "Some of these results are doubtful; see the notes after them.", "values": {"conductivity_W_per_m_K": null}, "structure": {"cell": {"a": 6.104, "c": 14.571}, "sites": [["Sr", "6c", 0, 0, 0.2382], ["Bi", "3a", 0, 0, 0], ["Bi", "3b", 0, 0, 0.5], ["O", "18f", 0.0258, 0.4198, 0.7513]], "relaxed_in": "r²SCAN", "starting_structure": "a guess, made by putting other elements into another crystal's structure, and relaxing or resizing it with learned potentials"}, "ground_state": {"method": "r²SCAN", "program": "our DFT code", "energy_above_hull_meV_per_atom": 23, "magnetic_order": "none"}, "notes_on_the_results": {"notes": ["No conductivity was calculated, since the Boltzmann equation needs every phonon to be real.", "There are imaginary modes at 1 of the 4 wavevectors that were calculated. The lowest calculated mode is 22i cm⁻¹ at q = (1/2, 0, 1/2). It has 70% of its kinetic energy on O and 26% on Sr. O moves furthest. So the crystal would probably distort at 0 K, unless zero-point motion prevents it. Heat can make such a structure stable, which harmonic phonons can't show.", "The remaining notes are on the crystal's structure and ground state.", "The crystal lies 23 meV per atom above another structure of this formula, a measured one (COD 1008815) in space group P2_1/c.", "At its size, the gap in r²SCAN is typically 20 to 40% too narrow, by our tests, and can be under half the real one."]}, "run_times": {"this_property": ["Our DFT code, r²SCAN single point (10 atoms, 400 k-points): 23 s on 4 vCPUs (AMD EPYC).", "Our DFT code, r²SCAN single point, 50 runs: from 11 s (10 atoms, 400 k-points) to 40 s (20 atoms, 200 k-points) on 16 vCPUs (AMD EPYC), summing to 21 min.", "Our DFT code, r²SCAN DFPT permittivity and Born charges with their ground state (10 atoms, 98 k-points, further k-points of its own for the field's response): 33 s on 16 vCPUs (AMD EPYC).", "phonopy, phonon spectrum and thermal properties from given force constants (10 atoms): 2 s on 4 vCPUs (Intel Xeon).", "phonopy, phonon density of states from given force constants (10 atoms): 1 s on 4 vCPUs (Intel Xeon).", "Together these used 5.8 vCPU-hours."]}}